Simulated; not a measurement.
{"formula": "Y10Ta4O25", "space_group": "Pm", "property": "relaxed structure and formation energy", "method": {"name": "r²SCAN", "program": "dft", "known_error": "On oxides and halides in our tests, it missed measured formation enthalpies by 0.07 eV per atom and volumes by 1% on average. Its competing phases and elements may have used any of our builds. Put on one zero, their energies agreed within 0.13 meV per atom in nine of ten, but about one magnetic run in fifty ended in another state."}, "notes": ["The values with spin–orbit coupling rest on a further run, with no atom moved. All the others leave it out.", "The hull is built from a list of measured and predicted phases of these elements, in the same method. Most of those were relaxed by a learned potential and then loosely by DFT, which in a few left the potential's cell as it was.", "In our tests the cohesive energies of 22 transition metals missed by 0.4 eV per atom on average, and a compound carries its elements' errors in proportion.", "A label such as Y1 counts that element's sites, in the structure's order.", "The formation energy is relative to hcp Y (ferromagnetic in r²SCAN, unlike the real metal; the moments lower that metal by about 40 meV per Y atom), bcc Ta and O₂ molecules.", "Our list of phases has no other structure of this formula, so none was compared.", "The relaxed crystal is itself among the listed phases, one from the Materials Project.", "In a wide-gap oxide of Ti, V, Nb, Ta, Mo or W, the gap in r²SCAN is typically 0 to 15% below the measured edge of absorption, by our tests."], "caution": "Some of these results are doubtful; see the notes after them.", "values": {"formation_energy_eV_per_atom": -3.645, "energy_above_hull_meV_per_atom": 47, "cohesive_energy_eV_per_atom": 7.34, "band_gap_eV": 3.84, "gap_is_direct": false, "least_direct_gap_eV": 3.96, "density_g_per_cm3": 6.57, "volume_Å3_per_atom": 13.04, "magnetic_order": "none", "formation_energy_with_spin_orbit_eV_per_atom": -3.644, "band_gap_with_spin_orbit_eV": 3.81, "least_direct_gap_with_spin_orbit_eV": 3.92, "dimensions_of_bonding": 3, "is_polar": true, "nearest_neighbours_Å": {"Ta–O": 1.91, "Y–O": 2.17}, "neighbours": {"Y1, Y2, Y3, Y4, Y5, Y7, Y8, Y9, Y10, Y11, Y12 and Y13": "7 O at 2.17 to 2.66 Å", "Y6": "8 O at 2.24 to 2.77 Å [distorted YO₈ cube]", "Y14, Y15, Y16, Y18 and Y20": "8 O (6 at 2.30 to 2.44 and 2 at 2.73 to 2.83 Å) [YO₈ cube]", "Y17 and Y19": "8 O at 2.27 to 2.72 Å [YO₈ cube]", "Ta1": "8 O (5 at 1.95 to 2.09 and 3 at 2.37 to 2.41 Å)", "Ta2, Ta4, Ta5, Ta6, Ta7 and Ta8": "6 O at 1.92 to 2.05 Å", "Ta3": "8 O at 1.91 to 2.57 Å", "O1 and O9": "4 Y at 2.17 to 2.34 Å", "O2": "3 Ta (1 at 1.97 and 2 at 2.34 Å) and 1 Y at 2.21 Å", "O3, O5, O12, O18 and O21": "4 Y at 2.20 to 2.31 Å", "O4, O7, O11, O14 and O20": "4 Y at 2.25 to 2.38 Å", "O6, O10, O13, O16, O19 and O22": "2 Ta at 1.94 to 1.95 Å (144 to 146° apart) and 2 Y at 2.57 to 2.77 Å", "O8 and O38": "3 Ta (2 at 2.05 to 2.11 and 1 at 2.37 to 2.57 Å, the nearest two 123 to 130° apart) and 1 Y at 2.58 to 2.66 Å", "O15, O17, O23, O24, O27, O30, O31, O32, O35, O36, O39, O40, O43, O44 and O48": "1 Ta at 1.95 to 2.09 Å and 3 Y at 2.23 to 2.47 Å", "O25, O26, O28, O29, O33, O34, O37, O42, O46, O49 and O50": "1 Ta at 1.92 to 1.97 Å and 3 Y (2 at 2.24 to 2.40 and 1 at 2.52 to 2.82 Å)", "O41": "1 Ta at 1.93 Å and 3 Y (2 at 2.39 and 1 at 2.83 Å)", "O45": "1 Ta at 1.94 Å and 3 Y (2 at 2.41 and 1 at 2.64 Å)", "O47": "3 Ta (1 at 1.91 and 2 at 2.41 Å) and 1 Y at 2.27 Å"}, "shortest_distances_of_other_pairs_Å": {"Y–Ta": 3.48, "Y–Y": 3.6, "Ta–Ta": 3.63}, "lowest_mixture_of_other_formulas": [{"formula": "Y3TaO7", "space_group": "C222_1", "share_of_atoms": 0.846, "formation_energy_eV_per_atom": -3.715, "structure_is_from": "the Materials Project"}, {"formula": "YTaO4", "space_group": "P2/c", "share_of_atoms": 0.154, "formation_energy_eV_per_atom": -3.563, "structure_is_from": "the Materials Project"}], "energy_above_that_mixture_meV_per_atom": 47}, "structure": {"cell": {"a": 6.449, "b": 3.715, "c": 42.509, "beta": 92.95}, "sites": [["Y", "1a", 0, 0, 0], ["Y", "1a", 0.0293, 0, 0.2076], ["Y", "1a", 0.121, 0, 0.4256], ["Y", "1a", 0.1891, 0, 0.639], ["Y", "1a", 0.2788, 0, 0.8571], ["Y", "1a", 0.3323, 0, 0.0739], ["Y", "1a", 0.4021, 0, 0.2821], ["Y", "1a", 0.4703, 0, 0.4952], ["Y", "1a", 0.5586, 0, 0.7133], ["Y", "1a", 0.6244, 0, 0.9273], ["Y", "1a", 0.751, 0, 0.3513], ["Y", "1a", 0.8397, 0, 0.5694], ["Y", "1a", 0.9075, 0, 0.7829], ["Y", "1b", 0.1082, 0.5, 0.93], ["Y", "1b", 0.2348, 0.5, 0.3557], ["Y", "1b", 0.3909, 0.5, 0.787], ["Y", "1b", 0.5138, 0.5, 0.2124], ["Y", "1b", 0.6734, 0.5, 0.6433], ["Y", "1b", 0.829, 0.5, 0.0707], ["Y", "1b", 0.9546, 0.5, 0.4994], ["Ta", "1a", 0.6765, 0, 0.1428], ["Ta", "1b", 0.0351, 0.5, 0.7141], ["Ta", "1b", 0.1586, 0.5, 0.1393], ["Ta", "1b", 0.3163, 0.5, 0.5703], ["Ta", "1b", 0.4723, 0.5, 0.0025], ["Ta", "1b", 0.598, 0.5, 0.4265], ["Ta", "1b", 0.7543, 0.5, 0.858], ["Ta", "1b", 0.8813, 0.5, 0.2823], ["O", "1a", -0.0067, 0, 0.0528], ["O", "1a", -0.0261, 0, 0.1559], ["O", "1a", 0.0661, 0, 0.3739], ["O", "1a", 0.1329, 0, 0.4786], ["O", "1a", 0.2237, 0, 0.8053], ["O", "1a", 0.2437, 0, 0.5784], ["O", "1a", 0.2894, 0, 0.91], ["O", "1a", 0.3096, 0, 0.1343], ["O", "1a", 0.3373, 0, 0.2314], ["O", "1a", 0.3971, 0, 0.0099], ["O", "1a", 0.4128, 0, 0.3352], ["O", "1a", 0.5053, 0, 0.6615], ["O", "1a", 0.525, 0, 0.4345], ["O", "1a", 0.57, 0, 0.7663], ["O", "1a", 0.6521, 0, 0.0969], ["O", "1a", 0.6813, 0, 0.8658], ["O", "1a", 0.6705, 0, 0.1919], ["O", "1a", 0.7866, 0, 0.5176], ["O", "1a", 0.8118, 0, 0.2901], ["O", "1a", 0.8514, 0, 0.6224], ["O", "1a", 0.9434, 0, 0.9485], ["O", "1a", 0.9626, 0, 0.7222], ["O", "1b", 0.0086, 0.5, 0.5557], ["O", "1b", 0.0436, 0.5, 0.7623], ["O", "1b", 0.0531, 0.5, 0.8654], ["O", "1b", 0.0708, 0.5, 0.669], ["O", "1b", 0.1662, 0.5, 0.9865], ["O", "1b", 0.1972, 0.5, 0.0938], ["O", "1b", 0.1784, 0.5, 0.2894], ["O", "1b", 0.1988, 0.5, 0.1858], ["O", "1b", 0.29, 0.5, 0.4117], ["O", "1b", 0.3252, 0.5, 0.6186], ["O", "1b", 0.3337, 0.5, 0.7209], ["O", "1b", 0.3517, 0.5, 0.5251], ["O", "1b", 0.4464, 0.5, 0.8431], ["O", "1b", 0.486, 0.5, 0.0506], ["O", "1b", 0.5129, 0.5, 0.9572], ["O", "1b", 0.5538, 0.5, 0.1505], ["O", "1b", 0.5732, 0.5, 0.2685], ["O", "1b", 0.6059, 0.5, 0.4747], ["O", "1b", 0.6148, 0.5, 0.5769], ["O", "1b", 0.6348, 0.5, 0.3814], ["O", "1b", 0.7274, 0.5, 0.6995], ["O", "1b", 0.759, 0.5, 0.9061], ["O", "1b", 0.7726, 0.5, 0.0088], ["O", "1b", 0.7925, 0.5, 0.813], ["O", "1b", 0.8742, 0.5, 0.124], ["O", "1b", 0.8854, 0.5, 0.3305], ["O", "1b", 0.8965, 0.5, 0.4333], ["O", "1b", 0.9136, 0.5, 0.2364]], "relaxed_in": "r²SCAN", "before_relaxation": {"source": "a calculated one from the Materials Project", "space_group": "Pm", "cell": {"a": 6.519, "b": 3.758, "c": 42.775, "beta": 92.84}, "sites": [["Y", "1a", 0, 0, 0], ["Y", "1a", 0.0493, 0, 0.2076], ["Y", "1a", 0.1316, 0, 0.428], ["Y", "1a", 0.1927, 0, 0.64], ["Y", "1a", 0.276, 0, 0.8568], ["Y", "1a", 0.3332, 0, 0.0751], ["Y", "1a", 0.4134, 0, 0.2839], ["Y", "1a", 0.4785, 0, 0.4971], ["Y", "1a", 0.5606, 0, 0.7138], ["Y", "1a", 0.6212, 0, 0.927], ["Y", "1a", 0.7636, 0, 0.3534], ["Y", "1a", 0.8462, 0, 0.5709], ["Y", "1a", 0.9069, 0, 0.783], ["Y", "1b", 0.1031, 0.5, 0.9294], ["Y", "1b", 0.2464, 0.5, 0.3579], ["Y", "1b", 0.3901, 0.5, 0.7867], ["Y", "1b", 0.5323, 0.5, 0.2131], ["Y", "1b", 0.6759, 0.5, 0.6438], ["Y", "1b", 0.8324, 0.5, 0.0713], ["Y", "1b", 0.9616, 0.5, 0.5009], ["Ta", "1a", 0.6555, 0, 0.1428], ["Ta", "1b", 0.0371, 0.5, 0.7146], ["Ta", "1b", 0.1558, 0.5, 0.1417], ["Ta", "1b", 0.3228, 0.5, 0.5718], ["Ta", "1b", 0.4713, 0.5, 0.0024], ["Ta", "1b", 0.6088, 0.5, 0.4287], ["Ta", "1b", 0.7513, 0.5, 0.8577], ["Ta", "1b", 0.8927, 0.5, 0.2842], ["O", "1a", 0.0042, 0, 0.0523], ["O", "1a", 0.0352, 0, 0.153], ["O", "1a", 0.079, 0, 0.3761], ["O", "1a", 0.1425, 0, 0.4808], ["O", "1a", 0.2234, 0, 0.805], ["O", "1a", 0.2526, 0, 0.5795], ["O", "1a", 0.2875, 0, 0.9097], ["O", "1a", 0.3553, 0, 0.13], ["O", "1a", 0.3664, 0, 0.2316], ["O", "1a", 0.402, 0, 0.0091], ["O", "1a", 0.4264, 0, 0.3371], ["O", "1a", 0.5091, 0, 0.6621], ["O", "1a", 0.5383, 0, 0.4365], ["O", "1a", 0.5711, 0, 0.7666], ["O", "1a", 0.6806, 0, 0.0962], ["O", "1a", 0.6817, 0, 0.8651], ["O", "1a", 0.7067, 0, 0.1905], ["O", "1a", 0.7949, 0, 0.5192], ["O", "1a", 0.8274, 0, 0.2922], ["O", "1a", 0.8568, 0, 0.6237], ["O", "1a", 0.9405, 0, 0.9481], ["O", "1a", 0.9669, 0, 0.7224], ["O", "1b", 0.0146, 0.5, 0.5575], ["O", "1b", 0.0416, 0.5, 0.7628], ["O", "1b", 0.0496, 0.5, 0.8652], ["O", "1b", 0.0739, 0.5, 0.6697], ["O", "1b", 0.1631, 0.5, 0.9866], ["O", "1b", 0.1655, 0.5, 0.0959], ["O", "1b", 0.19, 0.5, 0.2915], ["O", "1b", 0.2002, 0.5, 0.1889], ["O", "1b", 0.3001, 0.5, 0.4144], ["O", "1b", 0.3275, 0.5, 0.6199], ["O", "1b", 0.3353, 0.5, 0.7219], ["O", "1b", 0.3596, 0.5, 0.5268], ["O", "1b", 0.443, 0.5, 0.8432], ["O", "1b", 0.4749, 0.5, 0.0519], ["O", "1b", 0.5108, 0.5, 0.9573], ["O", "1b", 0.5236, 0.5, 0.1546], ["O", "1b", 0.5844, 0.5, 0.2711], ["O", "1b", 0.6131, 0.5, 0.477], ["O", "1b", 0.621, 0.5, 0.579], ["O", "1b", 0.6459, 0.5, 0.3837], ["O", "1b", 0.7289, 0.5, 0.7004], ["O", "1b", 0.7537, 0.5, 0.906], ["O", "1b", 0.7692, 0.5, 0.0099], ["O", "1b", 0.7887, 0.5, 0.8127], ["O", "1b", 0.8488, 0.5, 0.1333], ["O", "1b", 0.8971, 0.5, 0.3329], ["O", "1b", 0.9068, 0.5, 0.4362], ["O", "1b", 0.924, 0.5, 0.2384]]}}, "notes_on_the_results": {"notes": ["DFT reaches this structure both by itself and after a learned potential has taken the relaxation's first steps. No distortion of lower symmetry was looked for, except any that an order of spins or orbitals brings, so the crystal may be unstable against one.", "The crystal's relaxation moved far from the starting structure.", "Through its 7 to 8 O, each Y shares edges with 6 to 10 Y and 2 to 5 Ta, and corners with 0 to 1 Y and 0 to 2 Ta. Through its 6 to 8 O, each Ta shares edges with 6 Y and 0 to 6 Ta, and corners with 0 to 4 Y and 0 to 2 Ta.", "No moments survive from a start with parallel spins.", "The band gap is indirect, from the zone-boundary point k = (0.5, 0, −0.5) to Γ. The least direct gap lies at Γ. Here k is in the reciprocal axes of the conventional cell."]}, "run_times": {"relaxation_and_ground_state": ["The learned potential PET-MAD, first guess at the structure, which DFT may not use (78 atoms): 63 s on 4 vCPUs (AMD EPYC).", "r²SCAN single point, 4 runs (78 atoms): from 71 s (18 k-points) to 6.1 min (18 k-points, spin-polarised) on 4 vCPUs, summing to 13 min.", "r²SCAN relaxation (78 atoms, 18 k-points, 9 steps): 73 s on 16 vCPUs (AMD EPYC).", "r²SCAN relaxation (78 atoms, 18 k-points, 8 steps): 6 s on one H100 GPU.", "r²SCAN single point with band energies (78 atoms, 18 k-points, bands at 53 k-points): 6 s on one H100 GPU.", "r²SCAN single point with band energies (78 atoms, 18 k-points, bands at 42 k-points): 87 s on 16 vCPUs (AMD EPYC).", "r²SCAN+SOC single point with band energies (78 atoms, 18 k-points, bands at 13 k-points): 3.1 min on 16 vCPUs (AMD EPYC).", "Together these used 2.5 vCPU-hours and 12 s of an H100."]}}